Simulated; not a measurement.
{"formula": "CsW(PO4)2", "space_group": "C2/m", "property": "a calculation that gave no result", "of": {"calculation": "magnetocrystalline anisotropy", "settings": {"functional": "r2SCAN", "self-consistent": false}}, "method": {"name": "magnetocrystalline anisotropy, for the crystal as relaxed in r²SCAN+U (U = 3 eV on W)", "program": "dft"}, "notes": ["The remaining notes are on the crystal's structure and ground state.", "The gap in r²SCAN+U may be too narrow, but a U on Mo or W can also open a gap in a crystal that is really a metal.", "The magnetic orders were compared without spin–orbit coupling, which is strong on W, and can change which is lowest.", "r²SCAN+U can choose the wrong magnetic order, or give one to a crystal that really has none.", "A U can give moments to a compound with one d electron that really has none, as it does the metal SrVO₃, and VO₂, whose ions really pair."], "structure": {"cell": {"a": 8.438, "b": 5.277, "c": 8.765, "beta": 95.24}, "sites": [["Cs", "2a", 0, 0, 0], ["W", "2c", 0, 0, 0.5], ["P", "4i", 0.3666, 0, 0.6829], ["O", "4i", 0.2297, 0, 0.5512], ["O", "4i", 0.3173, 0, 0.8402], ["O", "8j", 0.0282, 0.2644, 0.3476]], "relaxed_in": "r²SCAN+U (U = 3 eV on W)", "starting_structure": "a calculated one, made by putting other elements into a structure from the Materials Project or the Crystallography Open Database and relaxing it with the learned potential PET-OMat"}, "ground_state": {"method": "r²SCAN+U", "program": "dft", "energy_above_hull_meV_per_atom": 0, "magnetic_order": "antiferromagnetic"}, "notes_on_the_results": {"notes": ["The anisotropy is not settled, since second variation couldn't be solved, and self-consistent runs alone aren't made for an order of so low a symmetry. The finest k-mesh has 54 points, with a smearing of 0.05 eV."]}, "run_times": {"this_calculation": ["r²SCAN single point with force-theorem magnetic anisotropy, stopped by an error (24 atoms, 32 k-points, spin-polarised): 2.0 min on 16 vCPUs (Intel Xeon).", "r²SCAN single point, 2 runs (24 atoms, spin-polarised): 10 s (32 k-points) and 30 s (54 k-points) on 16 vCPUs.", "pymatgen, Ewald sums of magnetic dipoles: 1 s on 4 vCPUs (Intel Xeon).", "Together these used 42 vCPU-minutes."]}}